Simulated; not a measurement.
{"formula": "BiZnVO5", "space_group": "P2_1/c", "property": "band gap", "method": {"name": "HSE06, without phonons or spin–orbit coupling, but for the values that name the coupling", "program": "dft"}, "notes": ["HSE06's band edges were sought on its k-mesh, at points where the ground state's bands lie at or near their edges, and where its own levels pointed to a narrower gap. So a place that symmetry doesn't fix is usually taken from those bands, and is only rough.", "The change that spin–orbit coupling makes to the gap is from HSE06 made self-consistent with it.", "HSE06's band edges weren't searched for again with the coupling, so its gap with that may really be narrower.", "Coordinates of k are in the reciprocal axes of the conventional cell."], "caution": "The crystal's structure or ground state is in some doubt; see the notes after the results.", "values": {"band_gap_eV": 4.24, "gap_type": "indirect", "valence_top_at": "near k = (0.46, 0, −0.55)", "conduction_bottom_at": "near k = (0.32, 0, −0.15)", "least_direct_gap_eV": 4.31, "least_direct_gap_at": "near k = (0.4, 0, −0.3)", "band_gap_with_spin_orbit_eV": 4.1, "least_direct_gap_with_spin_orbit_eV": 4.16}, "structure": {"cell": {"a": 5.266, "b": 11.692, "c": 7.867, "beta": 112.78}, "sites": [["Bi", "4e", 0.0696, 0.0946, 0.1825], ["Zn", "4e", 0.4504, 0.0823, 0.8286], ["V", "4e", 0.1832, 0.6494, 0.9695], ["O", "4e", 0.1589, 0.1729, 0.6358], ["O", "4e", 0.2483, 0.5756, 0.1707], ["O", "4e", 0.2368, 0.0248, 0.9823], ["O", "4e", 0.2936, 0.5692, 0.8252], ["O", "4e", 0.3197, 0.715, 0.51]], "relaxed_in": "r²SCAN", "starting_structure": "a calculated one from the Materials Project"}, "ground_state": {"method": "r²SCAN", "program": "dft", "energy_above_hull_meV_per_atom": 11, "band_gap_eV": 3.28, "band_gap_with_spin_orbit_eV": 3.18, "magnetic_order": "none"}, "notes_on_the_results": {"notes": ["The remaining notes are on the crystal's structure and ground state.", "Learned potentials relaxed some other structures of this formula and put them higher, and DFT didn't calculate them, so one may still be lower.", "The ground state's band edges weren't searched for again with spin–orbit coupling, so its gap with that may be too wide."], "on_the_method": {"known_error": "In our tests on 35 oxides of early transition metals to which it gave over 4 eV, HSE06's gap was always wider than the measured one, mostly an edge of absorption, by 1.0 eV on average."}}, "run_times": {"this_property": ["HSE06 single point with band energies, 2 runs (32 atoms, 12 k-points): 32 s (bands at 3 k-points) and 42 s (bands at 9 k-points) on 16 vCPUs (AMD EPYC).", "HSE06+SOC single point with band energies (32 atoms, 12 k-points, bands at 3 k-points): 2.3 min on 32 vCPUs (AMD EPYC).", "Together these used 94 vCPU-minutes."]}}